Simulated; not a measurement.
{"formula": "Ta4Cr", "space_group": "I4/m", "property": "plasma frequency and Fermi velocity", "method": {"name": "r²SCAN", "program": "The DFT code and BoltzTraP2 26.3.1", "known_error": "In our tests on 28 metals, its plasma frequencies missed the measured ones by 13% in the median and were mostly too high, most of all in the magnets Fe and FeSn, at 1.7 and 2.6 times the measured."}, "notes": ["BoltzTraP2 interpolated the bands from 860 irreducible k-points. The sums over the Fermi surface are at 300 K, without spin–orbit coupling. The plasma frequency is Drude's, unscreened. All electrons are taken to have one mean free path λ, which isn't calculated. Correlations that make electrons heavier are left out.", "The remaining notes are on the crystal's structure and ground state.", "r²SCAN puts the magnetic metals Cr, Fe and Co too low in energy beside many of their compounds, so one that has been made can seem unstable, most of all where that element is among its competing phases."], "values": {"plasma_frequency_eV": 5.33, "rms_fermi_velocity_1e5_m_per_s": 4.15, "resistivity_times_mean_free_path_1e-16_ohm_m2": 7.57, "lowest_plasma_frequency_eV": 4.52, "highest_plasma_frequency_eV": 6.66, "resistivity_times_mean_free_path_along_best_axis_1e-16_ohm_m2": 4.99, "resistivity_times_mean_free_path_along_worst_axis_1e-16_ohm_m2": 10.2}, "structure": {"cell": {"a": 7.273, "c": 3.175}, "sites": [["Ta", "8h", 0.2151, 0.4107, 0], ["Cr", "2a", 0, 0, 0]], "relaxed_in": "r²SCAN", "starting_structure": "a calculated one from the Alexandria database"}, "ground_state": {"method": "r²SCAN", "program": "dft", "energy_above_hull_meV_per_atom": 69, "magnetic_order": "none"}, "notes_on_the_results": {"notes": ["The plasma frequency is 4.52 eV in the ab plane and 6.66 along c, with a root mean square of 5.33. On their own k-mesh, these sums have 1.06 states per eV and atom at the Fermi level.", "The resistivity times λ is 10.2 × 10⁻¹⁶ Ω m² in the ab plane and 4.99 along c, with a harmonic mean of 7.57."]}, "run_times": {"this_property": ["r²SCAN single point with band energies, 4 runs (5 atoms, 648 k-points): from 13 s (bands at 143 k-points) to 19 s (bands at 320 k-points) on 4 vCPUs (AMD EPYC), summing to 64 s.", "r²SCAN single point with band energies (5 atoms, 648 k-points, bands at 860 k-points): 10 s on 16 vCPUs (AMD EPYC).", "BoltzTraP2, band interpolation and Boltzmann transport, 3 runs (5 atoms, 7 bands): from 5 s (143 irreducible k-points) to 8 s (860 irreducible k-points) on 4 vCPUs (AMD EPYC), summing to 19 s.", "Together these used 8.2 vCPU-minutes."]}}